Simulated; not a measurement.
{"formula": "Ca4Rh2Ag", "space_group": "I4/mmm", "property": "relaxed structure and formation energy", "method": {"name": "r²SCAN", "program": "dft", "known_error": "On alloys and other crystals with few anions or none in our tests, it missed measured formation enthalpies by 0.05 eV per atom and volumes by 1.5% on average. Its competing phases and elements may have used any of our builds. Put on one zero, their energies agreed within 0.13 meV per atom in nine of ten, but about one magnetic run in fifty ended in another state."}, "notes": ["A learned potential took the relaxation's first steps, and DFT finished it. No distortion of lower symmetry was looked for, except any that an order of spins or orbitals brings, so the crystal may be unstable against one.", "The hull is built from a list of measured and predicted phases of these elements, in the same method. Most of those were relaxed by a learned potential and then loosely by DFT, which in a few left the potential's cell as it was.", "In our tests the cohesive energies of 22 transition metals missed by 0.4 eV per atom on average, and a compound carries its elements' errors in proportion.", "The states at the Fermi level are averaged over about 0.1 eV.", "The formation energy is relative to fcc Ca, fcc Rh and fcc Ag.", "Our list of phases has no other structure of this formula, so none was compared."], "values": {"formation_energy_eV_per_atom": -0.255, "energy_above_hull_meV_per_atom": 102, "cohesive_energy_eV_per_atom": 3.41, "band_gap_eV": 0.0, "states_at_fermi_level_per_eV_per_atom": 0.47, "unenhanced_sommerfeld_coefficient_mJ_per_K2_per_mol_of_atoms": 1.1, "density_g_per_cm3": 4.63, "volume_Å3_per_atom": 24.28, "magnetic_order": "none", "dimensions_of_bonding": 3, "is_polar": false, "nearest_neighbours_Å": {"Ca–Ag": 3.02, "Ca–Rh": 3.02}, "neighbours": {"Ca": "2 Ag at 3.02 Å, 4 Rh at 3.02 Å and 6 Ca (2 at 3.41 and 4 at 3.53 Å)", "Rh": "8 Ca at 3.02 Å, 2 Rh at 3.41 Å and 2 Ag at 3.53 Å", "Ag": "8 Ca at 3.02 Å and 4 Rh at 3.53 Å"}, "lowest_mixture_of_other_formulas": [{"formula": "Ca5Rh2Ag", "space_group": "I4/mcm", "share_of_atoms": 0.762, "formation_energy_eV_per_atom": -0.346, "structure_is_by_analogy": true}, {"formula": "CaRh2", "space_group": "P6_3/mmc", "share_of_atoms": 0.143, "formation_energy_eV_per_atom": -0.448, "structure_is_by_analogy": true}, {"formula": "CaAg", "space_group": "Cmcm", "share_of_atoms": 0.095, "formation_energy_eV_per_atom": -0.306, "structure_is_from": "the Materials Project"}], "energy_above_that_mixture_meV_per_atom": 102}, "structure": {"cell": {"a": 7.059, "c": 6.822}, "sites": [["Ca", "8f", 0.25, 0.25, 0.25], ["Rh", "4c", 0, 0.5, 0], ["Ag", "2a", 0, 0, 0]], "relaxed_in": "r²SCAN", "before_relaxation": {"source": "a calculated one from the Alexandria database", "space_group": "I4/mmm", "cell": {"a": 7.103, "c": 6.892}, "sites": [["Ca", "8f", 0.25, 0.25, 0.25], ["Rh", "4c", 0, 0.5, 0], ["Ag", "2a", 0, 0, 0]]}}, "notes_on_the_results": {"notes": ["No lower state came from starting with parallel or opposed spins."]}, "run_times": {"relaxation_and_ground_state": ["The learned potential PET-MAD, first guess at the structure, which DFT may not use (7 atoms): 10 s on 4 vCPUs (Intel Xeon).", "r²SCAN single point, 11 runs: from 7 s (7 atoms, 192 k-points, light settings) to 31 s (14 atoms, 96 k-points, spin-polarised, light settings) on 4 vCPUs, summing to 2.9 min.", "r²SCAN single point (14 atoms, 108 k-points, spin-polarised, light settings): 19 s on 16 vCPUs (AMD EPYC).", "r²SCAN relaxation (7 atoms, 6×6×6 k-mesh, 4 steps): 11 s on 4 vCPUs (AMD EPYC).", "r²SCAN single point with band energies (7 atoms, 256 k-points, bands at 146 k-points): 23 s on 4 vCPUs (AMD EPYC).", "Together these used 20 vCPU-minutes."]}}